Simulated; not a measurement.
{"formula": "CsLaO2", "space_group": "R-3m", "property": "spin–orbit splittings at the band edges", "method": {"name": "r²SCAN with spin–orbit coupling", "program": "dft", "known_error": "In our tests on 11 semiconductors with no atom heavier than tellurium, r²SCAN's split-off energies were typically 5% under the measured ones (in Carrier and Wei, arXiv:cond-mat/0403409), while its gaps are usually too narrow, and its spin splittings have had only one test against measurement (Sakano et al., arXiv:1205.3005)."}, "notes": ["The bands, and so the gap, were made self-consistent with spin–orbit coupling, with no atom moved.", "The crystal has an inversion, which with time reversal keeps every level twofold, so no band's spins are split.", "Coordinates of k are in the reciprocal axes of the conventional cell.", "The remaining notes are on the crystal's structure and ground state.", "The gap in r²SCAN is typically 20 to 30% too narrow, by our tests."], "values": {"r²SCAN_gap_without_the_coupling_eV": 3.04, "r²SCAN_gap_with_the_coupling_eV": 2.97, "valence_top_at": "zone-boundary point k = (0, 0.5, 1)", "conduction_bottom_at": "zone-boundary point k = (0, 0.5, 1)", "valence_split_off_energy_eV": 0.24, "valence_spin_splitting_meV": 0, "valence_spin_splitting_coefficient_α_eV_Å": 0, "conduction_spin_splitting_meV": 0, "conduction_spin_splitting_coefficient_α_eV_Å": 0}, "structure": {"cell": {"a": 3.77, "c": 20.691}, "sites": [["Cs", "3a", 0, 0, 0], ["La", "3b", 0, 0, 0.5], ["O", "6c", 0, 0, 0.2236]], "relaxed_in": "r²SCAN", "starting_structure": "a calculated one from the Alexandria database"}, "ground_state": {"method": "r²SCAN", "program": "dft", "energy_above_hull_meV_per_atom": 0, "magnetic_order": "none"}, "notes_on_the_results": {"notes": ["Without the coupling, the valence edge at the zone-boundary point k = (0, 0.5, 1) has three levels within 199 meV. With it, the second pair of levels there lies 135 meV lower than the first, and the third 347 meV lower. That fits one threefold level which the crystal field has split, with a split-off energy of 235 meV, though the levels' orbitals weren't examined.", "Without the coupling, the conduction edge isn't a threefold level that lies clear of the other bands, so it gets no split-off energy."]}, "run_times": {"this_property": ["r²SCAN+SOC single point with band energies (4 atoms, 108 k-points, with a search for the band edges over many further k-points): 9 s on 4 vCPUs (AMD EPYC)."]}}